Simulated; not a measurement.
{"formula": "Fe5O7", "space_group": "C2/m", "property": "surface energy and work function", "of": {"face": "(1 0 1)", "termination": "O, with O at 0.29 Å, O at 0.64 Å and Fe at 1.09 Å beneath it as cut"}, "method": {"name": "r²SCAN on a slab", "program": "dft", "known_error": "In our r²SCAN tests on four faces of Fe and Ni, work functions were 0.25 to 1.0 eV too low, and Fe's mean surface energy matched measurement; other magnets' are untested."}, "notes": ["Those differ slightly, which adds to the error of any difference between the runs, and can by itself fail a check.", "The slab was started in the crystal's magnetic order, and no other was tried at the face.", "The surface stress is rough: in our test on one face of a metal, it went from 0.8 to 1.9 N/m with the mesh and the thickness.", "The moments are sizes, for each element's outermost atoms, however deep those lie. Each is within a sphere whose radius is about 0.4 of its atom's shortest bond, so a change in that bond at the face changes the value by that alone.", "The cut breaks 19.5 Fe–O (1.97 to 2.12 Å) bonds per nm², for the two new faces together.", "The slab's atoms weren't shaken in DFT, so any distortion that orders the orbitals at the face may have been missed. In our tests with a U on six faces whose ions have a choice of orbitals, shaking lowered two surface energies, by 12 and 23%.", "The slab is bare and stoichiometric. A learned potential (PET-OMat) chose its cut and starting positions, from which r²SCAN relaxed it, with its middle held. A reconstruction may have been missed, and no other thickness was tried.", "The remaining notes are on the crystal's structure and ground state.", "A non-collinear magnetic order, of which none was calculated, may be lower.", "Without a U, r²SCAN can turn an insulating oxide or halide with moments into a metal.", "r²SCAN can give a metal moments that are too large, or that the real one lacks, and can choose the wrong order."], "caution": "Some of these results are doubtful; see the notes after them.", "values": {"surface_energy_J_per_m2": 1.03, "work_function_eV": 5.16, "tensile_surface_stress_averaged_over_directions_N_per_m": 2.6, "outer_atoms_move_out_from_slab_middle_A": {"O": -0.25}, "moment_within_spheres_of_topmost_atoms_μB": {"Fe": 3.63}, "their_moment_within_spheres_in_the_crystal_μB": {"Fe": 3.66}}, "structure": {"cell": {"a": 9.689, "b": 2.797, "c": 8.736, "beta": 105.69}, "sites": [["Fe", "2a", 0, 0, 0], ["Fe", "4i", 0.1068, 0, 0.4128], ["Fe", "4i", 0.2999, 0, 0.1951], ["O", "2d", 0, 0.5, 0.5], ["O", "4i", 0.0467, 0, 0.7888], ["O", "4i", 0.259, 0, 0.6393], ["O", "4i", 0.3431, 0, 0.9407]], "relaxed_in": "r²SCAN", "starting_structure": "a calculated one from the Materials Project", "slab": {"atoms": 96, "thickness_A": 11.1, "surface_cell": {"a": 2.8, "b": 29.39, "gamma": 90.0}}}, "ground_state": {"method": "r²SCAN", "program": "dft", "energy_above_hull_meV_per_atom": 131, "magnetic_order": "antiferromagnetic", "kind_of_order_is_decided_in_this_method": false}, "notes_on_the_results": {"notes": ["Relaxed in a learned potential, the crystal itself gains a little by distorting, which may have lowered this surface energy by up to 0.07 J/m².", "In r²SCAN+U (U = 2.5 eV on Fe) the crystal has a gap of 0.45 eV. Here it's relaxed and cut without the U, which our slabs keep only for closed shells, or for magnets with a clear gap. The slab's d or f electrons may still have settled in other orbitals than the crystal's, which isn't checked directly.", "The remaining notes are on the crystal's structure and ground state.", "The magnetic order is undecided, since the lowest states are too close to rank with confidence."]}, "run_times": {"this_property": ["The learned potential PET-OMat, first guess at the structure, which DFT may not use (24 atoms): 10 s on 4 vCPUs (AMD EPYC).", "The learned potential PET-OMat, screening and relaxations of candidate slabs, 5 runs: from 2.7 min (at most 96 atoms, 1 face) to 8.9 min (at most 96 atoms, 10 faces) on 16 vCPUs (AMD EPYC), summing to 22 min.", "r²SCAN relaxation in a fixed cell, 4 runs (26 k-points, spin-polarised, cell with vacuum): from 4.4 min (96 atoms, 8 steps) to 13 min (72 atoms, 11 steps) on 16 vCPUs (AMD EPYC), summing to 31 min.", "r²SCAN single point, 7 runs (spin-polarised): from 84 s (24 atoms, 960 k-points) to 6.2 min (72 atoms, 60 k-points, cell with vacuum) on 16 vCPUs (AMD EPYC), summing to 22 min.", "r²SCAN relaxation in a fixed cell (72 atoms, 26 k-points, spin-polarised, cell with vacuum, 11 steps): 2.6 h on 16 vCPUs (AMD EPYC).", "r²SCAN single point (72 atoms, 60 k-points, spin-polarised, cell with vacuum): 65 min on 16 vCPUs (AMD EPYC).", "Together these used 78 vCPU-hours.", "These runs were for 5 cuts of its faces together."]}}